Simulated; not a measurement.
{"formula": "Cs4Na2BiAs", "space_group": "P-6m2", "property": "refractive index and optical absorption", "method": {"name": "r²SCAN with spin–orbit coupling, by independent particles, with the shift that would give HSE06's gap without the coupling, and without excitons, local fields or phonons", "program": "dft", "known_error": "In our tests it missed 15 measured gaps of compounds of Tl, Pb or Bi by 0.4 eV on average, mostly too low, and eight refractive indices were 4% too high."}, "notes": ["Each transition is smeared by 0.1 eV, which limits how well an onset is placed.", "The remaining notes are on the crystal's structure and ground state.", "The ground state's two gaps alone don't show whether spin–orbit coupling has inverted the bands.", "Without spin–orbit coupling, the gap in r²SCAN+rVV10 of a compound of Pb, Bi or Po can be far wider than the real one, as it is in PbTe and Bi₂Te₃.", "With spin–orbit coupling a gap in r²SCAN+rVV10 is usually too narrow, unless the bands are inverted, so it needn't be nearer the real one than the gap without."], "caution": "Some of these results are doubtful; see the notes after them.", "structure": {"cell": {"a": 5.662, "c": 12.277}, "sites": [["Cs", "2g", 0, 0, 0.3445], ["Cs", "2h", "1/3", "2/3", 0.172], ["Na", "1e", "2/3", "1/3", 0], ["Na", "1f", "2/3", "1/3", 0.5], ["Bi", "1a", 0, 0, 0], ["As", "1d", "1/3", "2/3", 0.5]], "relaxed_in": "r²SCAN+rVV10", "starting_structure": "a calculated one from the Open Quantum Materials Database"}, "values": {"refractive_index_at_long_wavelengths": 2.85, "electronic_permittivity": 8.12, "refractive_index_at_589_nm": 2.56, "refractive_index_at_589_nm_by_polarisation": {"across c": 2.6, "along c": 2.49}, "birefringence_at_long_wavelengths": 0.187, "birefringence_at_589_nm": 0.114, "abbe_number": null, "onset_of_direct_absorption_at_1_per_μm_eV": 0.81, "onset_above_band_gap_eV": 0.49, "onset_of_direct_absorption_at_10_per_μm_eV": 1.44, "direct_absorption_at_589_nm_per_μm": 31, "efficiency_of_an_ideal_solar_cell_0.5_μm_thick_by_direct_absorption_percent": 4.8}, "ground_state": {"method": "r²SCAN+rVV10", "program": "dft", "energy_above_hull_meV_per_atom": 28, "magnetic_order": "none"}, "notes_on_the_results": {"notes": ["Every transition is moved up by 0.10 eV, which without the coupling would make the least direct gap 0.68 eV, as in HSE06. The coupling narrows r²SCAN's least direct gap by 0.37 eV, to 0.22 eV, which the shift makes 0.32 eV. It narrows r²SCAN's band gap by 0.37 eV, and the same change turns the 0.68 eV in HSE06 into 0.32 eV.", "Direct absorption that is under 1 per μm, but can still matter in a thick piece, begins at the least direct gap of 0.32 eV. The absorption at 589 nm is rough: near that height above the edge, a sum on this k-mesh without the coupling is up to 40% off the converged absorption. The absorption that is given below without the coupling is the converged one.", "Some polarisation reaches 1 per μm at 0.75 eV, and at 0.84 eV all of them do, a spread of 0.09 eV. By axis, it is first reached at 0.75 eV across c and 0.84 eV along c.", "Up to 7 eV, the mean ε₂, smoothed by 0.1 eV, has peaks of 7.4 at 2.0 eV and 7.9 at 3.3 eV.", "Light of 589 nm lies above the direct gap, so the index there is the real part of a complex one, which we haven't tested and which can change fast with the wavelength. The mean index doesn't rise from 656 nm to 486, where it is 2.89 and 2.54, so it has no Abbe number.", "Sunlight (AM1.5G) offers 68.7 mA/cm² above the band gap of 0.32 eV, of which a film 500 nm thick on a mirror, with no reflection at its front, absorbs 58.8. With only the radiative loss of a perfect absorber with that gap, a film's efficiency would be 4.8%.", "Without the coupling, by the same functional and shift, absorption would reach 1 per μm at 1.05 eV, which is 0.37 eV above its band gap of 0.68 eV; the spread between polarisations would be 0.11 eV; at 589 nm the absorption would be 35 per μm and the index 2.93; a film's efficiency would be 18.3%.", "The coupling could be strong enough here to have inverted the bands, which this crystal's symmetry wouldn't show. If it has, this isn't an ordinary insulator's spectrum."]}, "run_times": {"this_property": ["r²SCAN single point, 2 runs (8 atoms): 14 s (32 k-points) and 21 s (147 k-points) on 4 vCPUs (Intel Xeon).", "r²SCAN single point with band energies, 2 runs (8 atoms, 108 k-points): 18 s (bands at 3 k-points) and 58 s (bands at 60 k-points) on 4 vCPUs (Intel Xeon).", "HSE06 single point with band energies (8 atoms, 75 k-points, bands at 5 k-points): 46 s on 16 vCPUs (Intel Xeon).", "r²SCAN+SOC single point with band energies (8 atoms, 75 k-points, with a search for the band edges over many further k-points): 17 s on 16 vCPUs (Intel Xeon).", "r²SCAN+SOC ground state and band symmetries (8 atoms, 72 k-points): 71 s on 16 vCPUs (Intel Xeon).", "r²SCAN+SOC single point with independent-particle optics (8 atoms, 108 k-points, 6,912-point k-mesh for the optics, 198 bands): 12 min on 16 vCPUs (Intel Xeon).", "r²SCAN single point with independent-particle optics (8 atoms, 108 k-points, 6,912-point k-mesh for the optics, 99 bands): 1.8 min on 16 vCPUs (Intel Xeon).", "r²SCAN single point with independent-particle optics (8 atoms, 147 k-points, 99 bands, k·p interpolation between the k-points): 77 s on 4 vCPUs (Intel Xeon).", "Together these used 4.4 vCPU-hours."]}}